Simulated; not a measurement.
{"formula": "RaCaOsO6", "space_group": "P312", "property": "Mössbauer parameters", "of": {"nucleus": "189Os"}, "method": {"name": "r²SCAN", "program": "dft", "known_error": "These runs use's own PAW data, which differ from the ground state's."}, "notes": ["The parameters are for atoms at rest. Velocities are for the γ ray of 36.2 keV. The coupling is eQVzz, for the ground level's tabulated quadrupole moment Q of +860 mb (Stone, IAEA, INDC(NDS)-0833, 2021).", "The isomer shift is against a source of ¹⁸⁹Ir, from the density at the nucleus by a straight line that is fitted to the measured shifts of 5 sites. So few sites, none of them in an alloy, make the known error itself unsure, and three of them are complex ions, which we calculated in salts of our own choice. We haven't compared this nucleus's calculated couplings with measured ones.", "Spin–orbit coupling is left out, which can move the gradients at and beside Os. In our tests it moved some heavy elements' by next to nothing, and Bi's in Bi₂Se₃ by over half.", "The remaining notes are on the crystal's structure and ground state.", "Nearly all the compounds of Ra from which the hull is built are copies of like elements' compounds, so a missing competing phase is likelier than usual.", "The gap in r²SCAN is typically 20 to 30% too narrow, by our tests."], "values": {"sites": {"Os": {"isomer_shift_mm_per_s": -2.77, "quadrupole_coupling_mm_per_s": -1.78, "Vzz_1e21_V_per_m2": -2.5, "asymmetry": 0, "Vzz_axis": "along c"}}}, "structure": {"cell": {"a": 5.647, "c": 5.593}, "sites": [["Ra", "1a", 0, 0, 0], ["Ca", "1d", "1/3", "2/3", 0.5], ["Os", "1f", "2/3", "1/3", 0.5], ["O", "6l", 0.4094, 0.0572, 0.6914]], "relaxed_in": "r²SCAN", "starting_structure": "a guess, made by putting other elements into another crystal's structure, with its cell estimated from like compounds, by learned potentials and a fit to DFT's volumes"}, "ground_state": {"method": "r²SCAN", "program": "dft", "energy_above_hull_meV_per_atom": 20, "magnetic_order": "none"}, "notes_on_the_results": {"notes": ["By Löwdin's projections in the DFT code, Os's d orbitals hold 5.35 electrons, and dxy + dx²−y² − (dxz + dyz)/2 − dz² is +0.01, with z along the axis of Vzz. These counts move charge from anions to cations, so they compare only between sites with like neighbours, and to about 0.03 electron. A positive imbalance makes Vzz more positive, but uneven p orbitals, which aren't counted, often outweigh it."]}, "run_times": {"this_property": ["r²SCAN single point with electric field gradients (9 atoms, 7×7×7 k-mesh): 28 s on 4 vCPUs (Intel Xeon).", "r²SCAN single point (9 atoms, 7×7×7 k-mesh): 31 s on 4 vCPUs (Intel Xeon).", "Together these used 3.9 vCPU-minutes."]}}